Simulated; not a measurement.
{"formula": "WO3", "space_group": "P2_1/c", "property": "a dopant's or impurity's charge states, levels and formation energy", "of": {"defect": "interstitial Co"}, "series": ["Guests between the atoms in WO3 (P2_1/c)", "Co between the atoms in different crystals"], "results": {"r²SCAN": {"method": {"name": "r²SCAN supercell at one k-point, searched from several starting structures in PBEsol, corrected for its size, and set against HSE06's band edges, with the energies of the states that are stable or nearly so from a larger supercell of 160 atoms", "program": "VASP 6.6.1 for the supercells and the alignment of the band edges, and our DFT code for the host's permittivities, gap in HSE06 and competing phases, with our own scripts for the search, the relaxations and the size correction", "known_error": "As it's run here, against 10 measured levels of interstitials (all in Si or Ge), this method was 0.08 eV off on average, or 7% of the gap (18% at worst), where guessing mid-gap is 27% off. Any that it didn't find in the gap (2) count as at its edge. That passed our mark. The tests of the method as it's run here weren't blind: the calculation, and our rules for which values count, were refined after results on those cases had been seen, though nothing was fitted to them. Formation energies were checked only for 8 interstitial 3d metals in Si, and were 0.43 eV (16%) from measured ones on average, and mostly too low.", "formation_energies": "They are VASP's, all lowered by 0.06 eV, which is our DFT code's difference from it on single points at a charge of +2, each with its own elements. That is because VASP's PAW files here are lighter. At a charge of +6 the shifted energy still lies about 0.12 eV above our DFT code's."}, "values": {"host_band_gap_in_HSE06_eV": 3.1, "stable_charges": [6, 5, 4, 3, 2, 1, 0], "further_charges_may_be_stable": true, "transition_levels": [{"charges": "+6/+5", "above_valence_band_eV": 0.38, "below_conduction_band_eV": 2.72}, {"charges": "+5/+4", "above_valence_band_eV": 0.51, "below_conduction_band_eV": 2.59}, {"charges": "+4/+3", "above_valence_band_eV": 1.15, "below_conduction_band_eV": 1.96}, {"charges": "+3/+2", "above_valence_band_eV": 1.3, "below_conduction_band_eV": 1.81}, {"charges": "+2/+1", "above_valence_band_eV": 2.84, "below_conduction_band_eV": 0.27}, {"charges": "+1/0", "above_valence_band_eV": null, "below_conduction_band_eV": null}], "formation_energy_with_fermi_level_at_valence_band_top_eV": {"+6": -8.46, "+5": -8.08, "+4": -7.57, "+3": -6.42, "+2": -5.12, "+1": -2.29, "0": null}, "formation_energy_with_fermi_level_in_mid_gap_eV": -2.02, "growth_for_these_energies": {"chemical_potentials_from_elements_at_0_K_eV": {"Co": 0.0}}, "unpaired_electrons": {"+6": 3, "+5": 2, "+4": 1, "+3": null, "+2": 3, "+1": null}}, "bader_charges": {"method": "Bader's partition of r²SCAN's density in our DFT code, on VASP's structures and spins, in units of e. They are usually much smaller than formal charges.", "by_the_cell's_charge": {"+6": {"guest": 1.73, "nearest_neighbours": [{"element": "O", "count": 6, "mean_charge": -0.91, "in_the_perfect_crystal": -1.06}]}, "+5": {"guest": 1.71, "nearest_neighbours": [{"element": "O", "count": 6, "mean_charge": -0.98, "in_the_perfect_crystal": -1.06}]}, "+4": {"guest": 1.65, "nearest_neighbours": [{"element": "O", "count": 6, "mean_charge": -1.04, "in_the_perfect_crystal": -1.06}]}, "+2": {"guest": 1.43, "nearest_neighbours": [{"element": "O", "count": 6, "mean_charge": -1.13, "in_the_perfect_crystal": -1.06}]}, "+1": {"guest": 1.42, "nearest_neighbours": [{"element": "O", "count": 6, "mean_charge": -1.14, "in_the_perfect_crystal": -1.06}]}}}, "second_code": {"method": "Our DFT code repeated the stable states in r²SCAN as single points on VASP's structures and spins, with its own PAW files and its own energies of the elements. It then searched each for a lower electronic state, with the spin free and the atoms held. The structures, the band edges, any change in a larger supercell and any hydrogen-like estimate are taken from the first calculation, so those aren't checked.", "levels_above_valence_band": {"(+6/+5)": {"VASP_eV": 0.38, "dft_eV": 0.38, "difference_as_percent_of_the_gap": 0.0}, "(+5/+4)": {"VASP_eV": 0.51, "dft_eV": 0.54, "difference_as_percent_of_the_gap": 0.9}, "(+4/+3)": {"VASP_eV": 1.15, "dft_eV": 1.21, "difference_as_percent_of_the_gap": 1.8}, "(+3/+2)": {"VASP_eV": 1.3, "dft_eV": 1.33, "difference_as_percent_of_the_gap": 1.1}, "(+2/+1)": {"VASP_eV": 2.84, "dft_eV": 2.79, "difference_as_percent_of_the_gap": -1.5}}, "formation_energy_from_the_elements_in_mid_gap": {"VASP_eV": -1.96, "dft_eV": -2.02, "difference_as_percent": -3.1}, "search_by_charge": {"+6": "It found no state more than 0.05 eV lower.", "+5": "It found no state more than 0.05 eV lower.", "+4": "It found no state more than 0.05 eV lower.", "+3": "It found no state more than 0.05 eV lower.", "+2": "It found no state more than 0.05 eV lower.", "+1": "It found no state more than 0.05 eV lower."}}}, "HSE06": {"method": {"name": "HSE06 supercell at one k-point, with the atoms relaxed from where r²SCAN left them after a search in PBEsol, and also from where the other hybrid did, and corrected for its size, with r²SCAN's changes of energy in a larger supercell of 160 atoms", "program": "Our DFT code, after the semilocal runs in VASP 6.6.1, with our own scripts for the search, the relaxations and the size correction", "known_error": "As it's run here, against 9 measured levels of interstitials (all in Si or Ge), this method was 0.13 eV off on average, or 12% of the gap (28% at worst), where guessing mid-gap is 26% off. Any that it didn't find in the gap (2) count as at its edge. That missed our pass mark, since it lacked over a fifth of the levels. It gave no value for 1 more. The tests of the method as it's run here weren't blind: the calculation, and our rules for which values count, were refined after results on those cases had been seen, though nothing was fitted to them."}, "values": {"host_band_gap_eV": 3.17, "stable_charges": null, "transition_levels": [{"charges": "+4/+3", "above_valence_band_eV": 0.67, "below_conduction_band_eV": 2.5}, {"charges": "+3/+2", "above_valence_band_eV": 0.89, "below_conduction_band_eV": 2.28}, {"charges": "+2/+1", "above_valence_band_eV": 2.63, "below_conduction_band_eV": 0.54, "doubt": "One of its states may have a widely spread carrier, so it is less sure"}, {"charges": "+1/0", "above_valence_band_eV": null, "below_conduction_band_eV": null}]}}, "DD-RSH-CAM": {"method": {"name": "DD-RSH-CAM supercell at one k-point, with the atoms relaxed from where r²SCAN left them after a search in PBEsol, and also from where the other hybrid did, and corrected for its size, with r²SCAN's changes of energy in a larger supercell of 160 atoms", "program": "Our DFT code, after the semilocal runs in VASP 6.6.1, with our own scripts for the search, the relaxations and the size correction", "known_error": "As it's run here, against 9 measured levels of interstitials (all in Si or Ge), this method was 0.23 eV off on average, or 20% of the gap (54% at worst), and mostly too high, where guessing mid-gap is 26% off. Any that it didn't find in the gap (2) count as at its edge. That missed our pass mark, since it lacked over a fifth of the levels. It gave no value for 1 more. The tests of the method as it's run here weren't blind: the calculation, and our rules for which values count, were refined after results on those cases had been seen, though nothing was fitted to them."}, "values": {"host_band_gap_eV": 3.86, "stable_charges": null, "transition_levels": [{"charges": "+4/+2", "above_valence_band_eV": 1.37, "below_conduction_band_eV": 2.49}, {"charges": "+2/+1", "above_valence_band_eV": 3.07, "below_conduction_band_eV": 0.79, "doubt": "One of its states may have a widely spread carrier, so it is less sure"}, {"charges": "+1/0", "above_valence_band_eV": null, "below_conduction_band_eV": null}]}}}, "formation_energy_from_the_elements_in_mid_gap": {"about": "The guest comes from its element at 0 K, and any atom that it replaces returns to its own, so no compound limits their chemical potentials. The Fermi level is in the middle of HSE06's gap, and each method has its own lowest charge there. The elements have r²SCAN's structures and magnetic orders in each method, but for weak moments and moves worth under 0.05 eV, and any change that r²SCAN found in a larger supercell is added in each. Unless it's noted otherwise, the r²SCAN and rev-vdW-DF2 values are VASP's, shifted by our DFT code's difference from it on single points in r²SCAN. The HSE06 value comes from the same code and supercells as its levels, with no dispersion forces. The rev-vdW-DF2 value comes from single points in VASP on r²SCAN's structures and spins, at each charge within 0.5 eV of the lowest in r²SCAN. HSE06's and rev-vdW-DF2's formation energies haven't been checked against measurements. The charge in mid-gap is +2 in r²SCAN, +3 in rev-vdW-DF2.", "r²SCAN": {"program": "VASP, shifted towards our DFT code", "charge": 2, "energy_eV": -2.02}, "HSE06": {"no_value": "It isn't settled in this method."}}, "explaining_quantities": {"about": "These are for the first supercell, and the charges that came out stable, except those whose energy is only an estimate. Each functional relaxes from the last one's structure, and stops once it's predicted to gain under 8 meV more (16 in r²SCAN, after its first step), so distances may be a few hundredths of an Å off its own minimum, or still the last one's. One k-point can split bonds that should be equal, by as much as 6% for a soft centre in a narrow gap, and so a splitting of that size doesn't show a real distortion. A guest's move off its site may be false too. Orbitals are Kohn–Sham ones at the supercell's one k-point, which misses the band edges, and count from that functional's own valence-band top with no correction for the cell's charge, so they aren't transition levels. The nearest atoms needn't all be bonded.", "host_band_edges_on_r²SCAN's_structure_with_the_mean_potentials_aligned": {"r²SCAN": {"valence_band_top_eV": 0.0, "conduction_band_bottom_eV": 2.1}, "HSE06": {"valence_band_top_eV": -0.67, "conduction_band_bottom_eV": 2.43}}, "host_static_permittivity_in_r²SCAN_principal_values": [10.3, 37.6, 60.6], "r²SCAN": {"moments_and_shares": "within VASP's atomic spheres", "by_charge": {"+6": {"nearest_atoms_Å": {"O": [1.82, 1.87, 1.88, 1.89, 1.89, 1.9]}, "largest_move_of_a_host_atom_Å": 0.66, "the_cell's_moment_μB": 3, "moment_on_the_guest_μB": 1.04, "highest_filled_orbital": {"eV": 0.09, "percent_on_the_guest": 6}, "lowest_empty_orbital": {"eV": 0.6, "percent_on_the_guest": 33}}, "+5": {"nearest_atoms_Å": {"O": [1.8, 1.87, 1.88, 1.91, 1.91, 2.05]}, "largest_move_of_a_host_atom_Å": 0.66, "the_cell's_moment_μB": 2, "moment_on_the_guest_μB": 1.07, "highest_filled_orbital": {"eV": 0.08, "percent_on_the_guest": 6}, "lowest_empty_orbital": {"eV": 0.74, "percent_on_the_guest": 48}}, "+4": {"nearest_atoms_Å": {"O": [1.84, 1.84, 1.87, 1.95, 2.0, 2.11]}, "largest_move_of_a_host_atom_Å": 0.57, "the_cell's_moment_μB": 1, "moment_on_the_guest_μB": 0.7, "highest_filled_orbital": {"eV": 0.0, "percent_on_the_guest": 24}, "lowest_empty_orbital": {"eV": 0.88, "percent_on_the_guest": 61}}, "+2": {"nearest_atoms_Å": {"O": [2.03, 2.08, 2.18, 2.21, 2.21, 2.25]}, "largest_move_of_a_host_atom_Å": 0.31, "the_cell's_moment_μB": 3, "moment_on_the_guest_μB": 2.67, "highest_filled_orbital": {"eV": 0.91, "percent_on_the_guest": 87}, "lowest_empty_orbital": {"eV": 2.48, "percent_on_the_guest": 4}}, "+1": {"is_settled": false, "nearest_atoms_Å": {"O": [2.09, 2.12, 2.13, 2.15, 2.24, 2.27]}, "the_cell's_moment_μB": 4, "moment_on_the_guest_μB": 2.67, "highest_filled_orbital": {"eV": 2.03, "percent_on_the_guest": 0}, "lowest_empty_orbital": {"eV": 2.21, "percent_on_the_guest": 1}}}}, "HSE06": {"moments_and_shares": "Hirshfeld's and Voronoi's, in our DFT code", "by_charge": {"+7": {"is_settled": false, "nearest_atoms_Å": {"O": [1.78, 1.83, 1.89, 1.92, 1.95, 2.0]}, "largest_move_of_a_host_atom_Å": 0.66, "the_cell's_moment_μB": 2, "moment_on_the_guest_μB": 1.0, "highest_filled_orbital": {"eV": 0.08, "percent_on_the_guest": 1}, "lowest_empty_orbital": {"eV": 2.28, "percent_on_the_guest": 4}}, "+4": {"is_settled": false, "nearest_atoms_Å": {"O": [1.91, 2.0, 2.02, 2.07, 2.11, 2.12]}, "largest_move_of_a_host_atom_Å": 0.53, "the_cell's_moment_μB": 5, "moment_on_the_guest_μB": 3.18, "highest_filled_orbital": {"eV": -0.14, "percent_on_the_guest": 0}, "lowest_empty_orbital": {"eV": 2.0, "percent_on_the_guest": 3}}, "+2": {"is_settled": false, "nearest_atoms_Å": {"O": [2.08, 2.11, 2.18, 2.19, 2.2, 2.28]}, "largest_move_of_a_host_atom_Å": 0.33, "the_cell's_moment_μB": 3, "moment_on_the_guest_μB": 2.73, "highest_filled_orbital": {"eV": 0.09, "percent_on_the_guest": 58}, "lowest_empty_orbital": {"eV": 3.57, "percent_on_the_guest": 1}}, "+1": {"is_settled": false, "nearest_atoms_Å": {"O": [2.12, 2.14, 2.15, 2.15, 2.23, 2.24]}, "largest_move_of_a_host_atom_Å": 0.31, "the_cell's_moment_μB": 4, "moment_on_the_guest_μB": 2.72, "highest_filled_orbital": {"eV": 2.57, "percent_on_the_guest": 0}, "lowest_empty_orbital": {"eV": 3.25, "percent_on_the_guest": 0}}}}, "DD-RSH-CAM": {"moments_and_shares": "Hirshfeld's and Voronoi's, in our DFT code", "by_charge": {"+7": {"is_settled": false, "nearest_atoms_Å": {"O": [2.07, 2.1, 2.15, 2.16, 2.24, 2.29]}, "largest_move_of_a_host_atom_Å": 0.5, "the_cell's_moment_μB": 8, "moment_on_the_guest_μB": 2.9, "highest_filled_orbital": {"eV": -0.03, "percent_on_the_guest": 2}, "lowest_empty_orbital": {"eV": 3.49, "percent_on_the_guest": 2}}, "+4": {"is_settled": false, "nearest_atoms_Å": {"O": [1.92, 1.96, 2.02, 2.03, 2.06, 2.23]}, "largest_move_of_a_host_atom_Å": 0.55, "the_cell's_moment_μB": 5, "moment_on_the_guest_μB": 3.43, "highest_filled_orbital": {"eV": -0.23, "percent_on_the_guest": 0}, "lowest_empty_orbital": {"eV": 3.68, "percent_on_the_guest": 1}}, "+2": {"is_settled": false, "nearest_atoms_Å": {"O": [2.11, 2.15, 2.18, 2.19, 2.27, 2.27]}, "largest_move_of_a_host_atom_Å": 0.37, "the_cell's_moment_μB": 3, "moment_on_the_guest_μB": 2.83, "highest_filled_orbital": {"eV": -0.09, "percent_on_the_guest": 0}, "lowest_empty_orbital": {"eV": 4.33, "percent_on_the_guest": 0}}, "+1": {"is_settled": false, "nearest_atoms_Å": {"O": [2.15, 2.15, 2.18, 2.21, 2.22, 2.24]}, "largest_move_of_a_host_atom_Å": 0.33, "the_cell's_moment_μB": 4, "moment_on_the_guest_μB": 2.82, "highest_filled_orbital": {"eV": 2.74, "percent_on_the_guest": 0}, "lowest_empty_orbital": {"eV": 4.0, "percent_on_the_guest": 0}}}}}, "structure": {"host": {"relaxed_in": "r²SCAN", "relaxed_by": "our DFT code", "cell": {"a": 5.285, "b": 5.195, "c": 7.74, "beta": 91.36}, "sites": [["W", "4e", 0.2458, 0.2352, 0.2141], ["O", "4e", 0.0393, 0.5369, 0.2825], ["O", "4e", 0.2482, 0.1853, 0.494], ["O", "4e", 0.469, 0.5314, 0.7175]], "starting_structure": "a calculated one from the Materials Project"}, "defect_in_r²SCAN": {"supercell_vectors_Å": [[0.0, -10.39, 0.0], [10.571, 0.0, 0.012], [5.093, -5.195, 7.743]], "the_16_nearest_atoms_from_the_guest_by_charge_Å": {"+6": [["O", 0.63, -1.67, -0.38], ["O", 1.5, 0.79, 0.79], ["O", -0.16, 0.85, -1.67], ["O", -1.77, -0.47, -0.45], ["O", -0.42, -0.89, 1.62], ["O", -0.84, 1.41, 0.96], ["W", -2.17, -0.03, 1.76], ["W", 0.65, 2.73, 1.22], ["W", -2.06, -0.04, -2.28], ["O", 0.89, 2.97, -0.5], ["O", 2.2, -1.54, 1.64], ["W", 0.61, -2.76, 1.43], ["O", -0.71, -1.46, -2.77], ["O", 2.3, 1.36, -2.26], ["O", 3.48, -0.39, -0.5], ["O", 2.0, -1.21, -2.77]], "+5": [["O", 0.65, -1.64, -0.35], ["O", -1.76, -0.46, -0.44], ["O", -0.82, 1.4, 0.95], ["O", -0.15, 0.88, -1.69], ["O", -0.4, -0.88, 1.65], ["O", 1.6, 0.89, 0.91], ["W", -2.14, -0.01, 1.79], ["W", -2.02, 0.0, -2.28], ["W", 0.71, 2.71, 1.2], ["W", 0.64, -2.75, 1.44], ["O", 2.22, -1.55, 1.7], ["O", 0.85, 3.05, -0.5], ["O", -0.7, -1.46, -2.78], ["O", 2.32, 1.41, -2.22], ["O", 3.48, -0.38, -0.49], ["O", 2.0, -1.18, -2.75]], "+4": [["O", -0.76, -1.34, 1.01], ["O", -0.18, -0.86, -1.62], ["O", -1.77, 0.49, -0.32], ["O", -0.31, 1.0, 1.65], ["O", 0.68, 1.81, -0.53], ["O", 1.65, -0.87, 0.98], ["W", -2.24, 0.11, 1.5], ["O", 0.86, -2.98, -0.4], ["W", 0.65, -2.57, 1.75], ["O", -0.68, 1.44, -2.76], ["W", -1.82, 0.07, -2.63], ["W", 0.77, 2.56, 1.79], ["O", 2.29, 1.62, 1.7], ["O", 2.36, -1.49, -2.15], ["W", 0.97, -2.66, -2.11], ["W", 0.81, 2.68, -2.17]], "+3, not settled": [["O", 0.54, 1.78, -0.33], ["O", -0.4, -1.0, -1.64], ["O", -0.85, -1.33, 1.26], ["O", -2.01, 0.42, -0.19], ["O", 1.59, -0.98, 1.23], ["O", -0.57, 1.1, 1.96], ["W", -2.32, 0.06, 1.57], ["O", -0.86, 1.42, -2.56], ["O", 0.67, -3.02, -0.23], ["W", -2.0, 0.03, -2.48], ["O", 2.12, 1.54, 1.92], ["O", 1.79, 1.04, -2.53], ["W", 0.6, 2.51, 2.02], ["W", 0.49, -2.61, 1.94], ["O", 2.19, -1.53, -1.95], ["O", 3.32, 0.35, -0.31]], "+2": [["O", 0.41, 1.95, -0.38], ["O", 1.4, -0.96, 1.19], ["O", -2.13, 0.38, -0.28], ["O", -1.08, -1.43, 1.29], ["O", -0.6, -1.07, -1.84], ["O", -0.69, 1.07, 1.86], ["W", -2.46, 0.02, 1.45], ["O", 0.47, -3.0, -0.29], ["O", 1.97, 1.55, 1.85], ["O", -1.02, 1.44, -2.61], ["O", 3.14, 0.34, -0.37], ["W", 0.44, 2.51, 1.92], ["O", 1.61, 1.04, -2.56], ["O", 2.03, -1.53, -1.99], ["W", 0.29, -2.63, 1.87], ["W", 0.55, -2.59, -1.99]], "+1, not settled": [["O", 0.39, -2.03, -0.3], ["O", -0.56, 0.98, -1.79], ["O", 1.47, 0.97, 1.21], ["O", -1.08, 1.38, 1.24], ["O", -2.17, -0.46, -0.32], ["O", -0.74, -1.09, 1.85], ["W", 0.39, 2.64, 1.38], ["W", -2.31, -0.04, 1.93], ["O", 0.48, 2.97, -0.34], ["W", 0.43, -2.68, 1.42], ["O", 1.9, -1.53, 1.9], ["W", -2.32, -0.04, -2.05], ["O", 2.02, 1.4, -2.0], ["O", -1.03, -1.52, -2.59], ["O", 3.16, -0.41, -0.29], ["O", 1.66, -1.15, -2.5]]}}}, "notes": {"on all the methods": ["Charges from +7 to +1 were calculated, in a supercell of 64 atoms whose images lie 10.4 Å apart. There, at one mean-value k-point, away from Γ, VASP relaxed 147 defect structures with PBEsol, and then, with r²SCAN, the best at each charge that the defect held. A relaxation stops, often at its first step in the second functional, once it is predicted to gain under 4 meV more in the first or 8 meV in the second (16 after its first step), and that gain is counted. One that runs out of steps may have up to 50 meV left. The size correction (after Kumagai and Oba) uses a static permittivity of 10 to 61 by axis. Of the structures in PBEsol, 84 began from random places, at charges of +7, +6, +5, +4, +3, +2 and +1, and 35 of these came to no usable end. Where PBEsol left other forms near the best there, the lowest few were relaxed in r²SCAN too. Last, three in PBEsol began from the best structure of a nearby charge. That stage found no clearly lower state that is counted. Since the first supercell's size can decide between close structures, five more of them, at charges of +4 and +3, were relaxed in r²SCAN in a larger one too. Of those, one gave no usable energy.", "Only its likeliest places and some random ones were calculated, so a lower one may have been missed.", "A guest that takes a host atom's site, and leaves that atom between the others, can count as this defect too, but the search often misses such forms. The values aren't compared with those of the two as separate defects, which may cost less.", "Only the nearest neighbours are listed, so longer bonds may be left out.", "Every value leaves out spin–orbit coupling, which in r²SCAN narrows the host's gap by 0.05 eV (2%).", "The host was relaxed with its symmetry kept. On a coarser k-mesh that both codes took, VASP's gap with the supercell's PAW files differs from our DFT code's in HSE06 by −0.182 eV (−5.9%), and in DD-RSH-CAM by −0.275 eV (−7.0%). The conduction-band bottom is set by our DFT code's gap, so depths below it from VASP's cells would change by as much against VASP's own.", "DD-RSH-CAM's share of exact exchange comes from the electronic permittivity in r²SCAN, and wasn't made self-consistent. Fitted to the screening in the random-phase approximation on r²SCAN's bands, its inverse range is 1.33 Å⁻¹.", "The search can still miss a lower structure. In 91 settled defects of a random sample, twelve further random starting structures at each charge that they held lowered the least energy at some Fermi level by over 0.1 eV in 11, in r²SCAN's first supercell. The median of those falls was 0.4 eV (17% of the gap), and the largest 1.9 eV. Counting unstable charges too, 27 of 424 states fell by over 0.1 eV. This record's values include no such further random structures.", "To scale any error here, 0.1 eV is 3.2% of this crystal's gap in HSE06. The tests and other runs of ours that the methods' notes cite mostly used earlier builds of the programs."], "on r²SCAN": ["Aligned by the mean electrostatic potential, HSE06's valence-band top lies 0.67 eV below r²SCAN's, and its conduction-band bottom 0.33 eV above r²SCAN's, whose gap is 2.10 eV with the supercell's settings. Unless it is said below, a deep level stays put while those edges move, so its depth changes by that edge's shift.", "With r²SCAN, VASP also relaxed the states that are stable or nearly so in a larger supercell, of 160 atoms whose images lie 13.9 Å apart, and corrected them likewise. The results include those changes, while the structures and the relaxation that follows a capture are the first cell's. Any other charge takes the change of the nearest one that was repeated. Counting from the valence-band top, the first cell alone gave (+7/+6) at 0.28 eV; (+6/+5) at 0.63 eV; (+5/+4) at 0.74 eV; (+4/+3) at 1.04 eV; (+3/+2) at 1.41 eV; (+2/+1) not settled; (+1/0) not settled. A still larger cell might move (+6/+5), (+5/+4), (+4/+3), (+3/+2), (+2/+1) and the formation energy by up to as much again, either way.", "The level (+1/0) isn't given: a further electron may well be held like the one before it, but this method can't show how deeply. It isn't known whether the defect can turn negative. At a charge of +1 the electron has a wide orbital made of the band's own states, so that electron's energy is counted from the conduction-band bottom, and moves with it from r²SCAN to HSE06.", "At a charge of +2, with three unpaired electrons and 90% of the atoms' spin on one Co, it has 6 O at 2.03 to 2.25 Å. At a charge of +4, with one unpaired electron and 58% of the atoms' spin on one Co, it has 6 O at 1.84 to 2.11 Å. At a charge of +1, with four unpaired electrons and 65% of the atoms' spin on one Co, it has 6 O at 2.09 to 2.27 Å. At a charge of +5, with two unpaired electrons and 70% of the atoms' spin on one Co and one O, it has 6 O at 1.80 to 2.05 Å.", "Of that relaxation, 0.19 eV is the correction for the cell's size, mostly for the ions' polarisation beyond it. The motion and its forces are only those within the cell. By the forces that set off that motion, the phonons' mean energy is 64 meV, and so the Huang–Rhys factor is 11. That makes the band 0.51 eV wide at half its height in the cold, and 0.56 eV at 300 K. The two states' parabolas cross 0.39 eV up, which is the classical barrier to capture without light. Any error in HSE06's gap passes into these energies. Stiff modes rule the phonons' mean energy, so the Huang–Rhys factor is a lower bound. This isn't the light of a transition within Co's own d or f shells, which wasn't calculated. In our tests of an earlier version of this method in GaN, emission peaks were 0.15 to 0.9 eV too low, or 4 to 26% of its gap.", "Where Co has a partly filled d or f shell, its levels are less sure, since r²SCAN misplaces such a shell. The spin isn't settled, since in the first supercell, with no unpaired electrons the charge of +3 lies only about 0.03 eV higher than with four; and with two unpaired electrons the charge of +1 lies only about 0.05 eV higher than with four. At a charge of +6 the correction for the cell's size is 1.5 eV. It takes the charge as a point, and hasn't been tested here at so high a charge, so what rests on that state is less sure than usual.", "These numbers aren't settled, and are only for information. With the Fermi level at the valence-band top, the formation energy came out at −8.13 eV at a charge of +7 and 0.81 eV or less at 0. A bound isn't a run's energy, but that of the next charge with a weakly bound carrier added.", "The size correction reaches 1.5 eV in the first supercell, so the energy at a charge of +6 is less sure. The level (+6/+5) lies inside r²SCAN's own valence band, and would leave the gap if it moved with that edge to HSE06's. The level (+5/+4) lies inside r²SCAN's own valence band, and would leave the gap if it moved with that edge to HSE06's. By this method, the last hole at a charge of +6 and +5 is bound hardly more deeply, if at all, than one that traps itself in the perfect crystal, which gains 0.39 eV with its self-interaction avoided. So it may belong or pass to the host, and those charges may not be stable. The charges +5 and +3 are stable by 0.07 eV at most, which is within this method's error, so they may not all be stable. Its structure at a charge of +6 isn't described here, and may differ by bonds that are broken or made. In such a compound of W, HSE06's gap may be too wide as well as too narrow, and the levels' depths err with it. The edges' error also passes into the formation energies of charged states, and of those with a shallow or localised carrier.", "The search was cut short on the side of more positive charges, so one that isn't counted may be stable near the valence band.", "The formation energies count from the elements at 0 K, and not from a real growth, since a compound that limits that is held out so that predictions can be checked on it. So they don't tell how readily the defect forms, and may be below zero."], "on HSE06": ["Our DFT code then relaxed the perfect cell and 16 of the defect's structures in HSE06, on the same lattice. The perfect cell's atoms moved by up to 0.07 Å, which gained 0.29 eV, and the defect's structures were given the same moves beforehand. The valence-band top and the gap of 3.17 eV are HSE06's by our DFT code for the crystal's own cell, whose atoms were relaxed likewise, but on a k-mesh and with its symmetry kept. That widened the gap by 0.06 eV.", "A charge of +7 isn't counted, since its last carriers may belong to the host, and stay near the defect only in so small a cell. But it may be a real state of the defect.", "At each structure's end our DFT code searched for a lower electronic state, with the net spin free. The atoms were held in that search, so it can miss a state that is lower only once they have moved. For the states that count it found none more than 0.03 eV lower.", "At a charge of +7 the defect was also relaxed from the structure and spin that it has in DD-RSH-CAM, which gave no clearly lower state that it holds tightly. At a charge of +6 the defect was also relaxed from the structure and spin that it has in DD-RSH-CAM, which gave no clearly lower state that it holds tightly. At a charge of +5 the defect was also relaxed from the structure and spin that it has in DD-RSH-CAM, which gave no clearly lower state that it holds tightly.", "With r²SCAN, VASP also relaxed the states that are stable or nearly so in a larger supercell, of 160 atoms whose images lie 13.9 Å apart, and corrected them likewise. HSE06 wasn't run in that cell, and its energies at those charges are given the same changes. A still larger cell might move a level by up to as much again, either way. Any other charge takes the change of the nearest one that was repeated.", "As the Fermi level rises through the gap, the defect's charge seems to go from +7 to +4, then +3, then +2, then +1, then 0. (+7/+4) isn't settled, and came out 0.29 eV above the valence-band top and 2.88 eV below the conduction-band bottom. It isn't known whether the defect can turn negative.", "Counting from the valence-band top, the study from r²SCAN's energies, in HSE06's gap of 3.10 eV on r²SCAN's structure, has (+6/+5) at 0.38 eV; (+5/+4) at 0.51 eV; (+4/+3) at 1.15 eV; (+3/+2) at 1.30 eV; (+2/+1) at 2.84 eV; (+1/0) not settled.", "At a charge of +1, with four unpaired electrons and 66% of the atoms' spin on one Co, it has 6 O at 2.12 to 2.24 Å. At a charge of +7, with two unpaired electrons and 82% of the atoms' spin on one Co and three O, it has 6 O at 1.78 to 2.00 Å.", "The defect's own relaxation in HSE06 gained 0.56 eV at +7, 0.31 eV at +6, 0.31 eV at +5, 0.42 eV at +4, 0.09 eV at +3, 0.06 eV at +2 and 0.07 eV at +1.", "Of that relaxation, 0.22 eV is the correction for the cell's size, mostly for the ions' polarisation beyond it. The motion and its forces are only those within the cell. By the forces that set off that motion, the phonons' mean energy is 69 meV, and so the Huang–Rhys factor is 14. That makes the band 0.61 eV wide at half its height in the cold, and 0.66 eV at 300 K. The two states' parabolas cross 0.43 eV up, which is the classical barrier to capture without light. Any error in HSE06's gap passes into these energies. Stiff modes rule the phonons' mean energy, so the Huang–Rhys factor is a lower bound. This isn't the light of a transition within Co's own d or f shells, which wasn't calculated. This hybrid's light, as it's calculated here, wasn't checked against measurement.", "Where Co has a partly filled d or f shell, its levels are less sure, since its starting structures and spins come from semilocal functionals, and a hybrid too can misplace such a shell. That near the valence-band top, and at so high a charge, (+7/+4) may not lie in the gap at all, given the error of the correction for the cell's size. At a charge of +7 the correction for the cell's size is −0.3 eV. It takes the charge as a point, and hasn't been tested here at so high a charge, so what rests on that state is less sure than usual. The search stops at a charge of +7, though the defect may have more electrons to lose. So a level may be missing where the Fermi level is low.", "The charge +3 is stable by only 0.11 eV, which is within this method's error, so it may not be stable at all. In such a compound of W, HSE06's gap may be too wide as well as too narrow, and the levels' depths err with it.", "The search can miss holes that are trapped on separate anions, and the hybrid was given a further start for them only where its notes say so, on one choice of atoms. So a state with several holes may lie lower than any here, by some tenths of an eV or more, which would move or add levels on the valence band's side."], "on DD-RSH-CAM": ["Our DFT code then relaxed the perfect cell and 16 of the defect's structures in DD-RSH-CAM, on the same lattice. The perfect cell's atoms moved by up to 0.17 Å, which gained 1.23 eV, and the defect's structures were given the same moves beforehand. The valence-band top and the gap of 3.86 eV are DD-RSH-CAM's by our DFT code for the crystal's own cell, whose atoms were relaxed likewise, but on a k-mesh and with its symmetry kept. That narrowed the gap by 0.04 eV. DD-RSH-CAM's share of exact exchange falls from 100% at short range to 19% at long range, which is the inverse of the crystal's electronic permittivity, and is half way between at 0.4 Å. Where a band edge is made of d levels whose shell isn't full, DD-RSH-CAM's gap can be far too wide: by 1 to 3 eV in the monoxides from MnO to NiO (Liu et al., 2020, J. Phys.: Condens. Matter 32, 015502). In our tests it is 0.7 eV too wide in TiO₂, whose shell is empty, and in LiCoO₂, whose cobalt has no moment, it is 6.5 eV where HSE06 gives 4.2.", "A charge of +7 isn't counted, since its last carriers may belong to the host, and stay near the defect only in so small a cell. But it may be a real state of the defect.", "At each structure's end our DFT code searched for a lower electronic state, with the net spin free. The atoms were held in that search, so it can miss a state that is lower only once they have moved. At a charge of +7 the state that counts is that search's, with eight unpaired electrons, and lies 0.09 eV below the state with two unpaired electrons from which the search began, which is part of its gain on relaxing. At a charge of +6 the state that counts is that search's, with seven unpaired electrons, and lies 1.27 eV below the state with three unpaired electrons from which the search began, which is part of its gain on relaxing. At a charge of +5 the state that counts is that search's, with four unpaired electrons, and lies 0.03 eV below the state with two unpaired electrons from which the search began, which is part of its gain on relaxing. At a charge of +4 the state that counts is that search's, with five unpaired electrons, and lies 1.47 eV below the state with one unpaired electron from which the search began, which is part of its gain on relaxing.", "At a charge of +7 the defect was also relaxed from the structure and spin that it has in HSE06, which gave no clearly lower state that it holds tightly. At a charge of +6 the defect was also relaxed from the structure and spin that it has in HSE06, which gave the state that counts, whose gain on relaxing is from there. At a charge of +5 the defect was also relaxed from the structure and spin that it has in HSE06, which gave no clearly lower state that it holds tightly.", "With r²SCAN, VASP also relaxed the states that are stable or nearly so in a larger supercell, of 160 atoms whose images lie 13.9 Å apart, and corrected them likewise. DD-RSH-CAM wasn't run in that cell, and its energies at those charges are given the same changes. A still larger cell might move a level by up to as much again, either way. Any other charge takes the change of the nearest one that was repeated.", "As the Fermi level rises through the gap, the defect's charge seems to go from +7 to +4, then +2, then +1, then 0. (+7/+4) isn't settled, and came out 0.90 eV above the valence-band top and 2.96 eV below the conduction-band bottom. It takes more than one electron at once (negative U), and there the charge +6 lies 0.17 eV higher and +5 lies 0.15 eV higher. (+4/+2) lies 1.37 eV above the valence-band top and 2.49 eV below the conduction-band bottom. It takes more than one electron at once (negative U), and there the charge +3 lies 0.14 eV higher. (+2/+1) lies 3.07 eV above the valence-band top and 0.79 eV below the conduction-band bottom. (+1/0) isn't settled: at a charge of 0, a further electron may well be held like the one before it, but this method can't show by how much. It isn't known whether the defect can turn negative.", "Counting from the valence-band top, the study from r²SCAN's energies, in HSE06's gap of 3.1 eV, has (+6/+5) at 0.38 eV; (+5/+4) at 0.51 eV; (+4/+3) at 1.15 eV; (+3/+2) at 1.30 eV; (+2/+1) at 2.84 eV; (+1/0) not settled.", "At a charge of +2, with three unpaired electrons and 94% of the atoms' spin on one Co, it has 6 O at 2.11 to 2.27 Å. At a charge of +1, with four unpaired electrons and 67% of the atoms' spin on one Co, it has 6 O at 2.15 to 2.24 Å.", "The defect's own relaxation in DD-RSH-CAM gained 2.72 eV at +7, 1.41 eV at +6, 2.11 eV at +5, 2.13 eV at +4, 0.37 eV at +3, 0.13 eV at +2 and 0.18 eV at +1.", "The following capture's numbers are only for information, and aren't settled, since one of its two states isn't counted as stable. At a charge of +4 the defect can capture an electron from the conduction-band bottom, which frees 2.36 eV. The atoms then move, by 4.2 amu^½ Å in mass-weighted distance, and give 1.20 eV to phonons, so the emission peaks at 1.16 eV. Of that relaxation, 0.11 eV is the correction for the cell's size, mostly for the ions' polarisation beyond it. The motion and its forces are only those within the cell. By the forces that set off that motion, the phonons' mean energy is 53 meV, and so the Huang–Rhys factor is 23. That makes the band 0.60 eV wide at half its height in the cold, and 0.68 eV at 300 K. The two states' parabolas cross 0.28 eV up, which is the classical barrier to capture without light. Any error in DD-RSH-CAM's gap passes into these energies. This capture is at the level (+4/+3), 1.50 eV above the valence-band top and 2.36 eV below the conduction-band bottom. That isn't among the levels above, since the state at a charge of +3 misses being stable by 0.14 eV where it comes nearest. In that state, with four unpaired electrons and 85% of the atoms' spin on one Co, it has 6 O at 1.92 to 2.31 Å.", "Where Co has a partly filled d or f shell, its levels are less sure, since its starting structures and spins come from semilocal functionals, and a hybrid too can misplace such a shell. At a charge of +7 the correction for the cell's size is 0.2 eV. It takes the charge as a point, and hasn't been tested here at so high a charge, so what rests on that state is less sure than usual. The search stops at a charge of +7, though the defect may have more electrons to lose. So a level may be missing where the Fermi level is low.", "The search can miss holes that are trapped on separate anions, and the hybrid was given a further start for them only where its notes say so, on one choice of atoms. So a state with several holes may lie lower than any here, by some tenths of an eV or more, which would move or add levels on the valence band's side."]}, "run_times": ["HSE06 single point, with a search for lower states, in our DFT code, 2 runs (64 to 65 atoms): 432 to 552 s each on 8 vCPUs (AMD EPYC).", "HSE06 relaxation, with a search for lower states, in our DFT code, 18 runs (64 to 65 atoms): 259 to 12,103 s each on 8 vCPUs (AMD EPYC, Intel Xeon).", "HSE06 band edges of the host in our DFT code (16 atoms): 20 s on 16 vCPUs (AMD EPYC).", "HSE06 relaxation of the host's own cell in our DFT code (16 atoms): 77 s on 8 vCPUs (AMD EPYC).", "HSE06 band edges of the host in our DFT code (16 atoms): 58 s on 8 vCPUs (Intel Xeon).", "DD-RSH-CAM single point, with a search for lower states, in our DFT code, 2 runs (64 to 65 atoms): 435 to 3,492 s each on 8 vCPUs (AMD EPYC).", "DD-RSH-CAM relaxation, with a search for lower states, in our DFT code, 18 runs (64 to 65 atoms): 649 to 28,542 s each on 8 vCPUs (AMD EPYC, Intel Xeon).", "DD-RSH-CAM band edges of the host in our DFT code (16 atoms): 30 s on 16 vCPUs (AMD EPYC).", "DD-RSH-CAM relaxation of the host's own cell in our DFT code (16 atoms): 395 s on 8 vCPUs (Intel Xeon).", "DD-RSH-CAM band edges of the host in our DFT code (16 atoms): 154 s on 8 vCPUs (Intel Xeon).", "HSE06 single point of a reference in our DFT code (2 atoms): 372 s on 8 vCPUs (AMD EPYC).", "r²SCAN single point, with a search for lower states, in our DFT code, 7 runs (64 to 65 atoms): 38 to 224 s each on 8 vCPUs (AMD EPYC).", "r²SCAN single point of a reference in our DFT code (2 atoms): 17 s on 8 vCPUs (AMD EPYC)."]}